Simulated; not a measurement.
{"material": "amorphous SiO₂/largely crystalline HfO₂ with an oxide layer of Tb, at 10.9×10¹⁴ cations/cm²", "family": "thinner and thicker dipole layers between amorphous silica and largely crystalline hafnia", "design": {"dopant": "Tb", "codopant": null, "share": 50, "cations": 12}, "added_cations_1e14_per_cm2": {"Tb": 10.88}, "method": "Learned potentials made this structure. NEP89 quenched the two films, and PET-MAD relaxed them, and then, with every mass set to 25 u, melted the middle of the stack at 5000 K, held it at 3200 K for 4.5 ps, cooled it to 1400 K in 9 ps and then to 100 K, and relaxed it. r²SCAN in our DFT code at 500 eV (PAW, Γ point, dipole correction) then relaxed it for up to 12 steps, towards 0.12 eV/Å. Atoms tagged 0 stayed where the potentials put them, and those tagged 2 moved as one body. The undoped stacks' and crystalline oxides' values were calculated beforehand in our DFT code, with the same PAW files. A threshold shift is the vacuum step of a blank, which is the same stack with a layer of HfO₂, less this stack's. The learned potential is poor for open 4f shells, so it melted Y in place of Tb, and only the DFT relaxation tells the two apart. There Tb is trivalent, with its 4f electrons held in the core, so their levels are left out of the gap. The blank's layer has as many cations as this one. What HSE06 adds to the blank is taken from a blank with eight. No cell was tested for whether bonds still join the silica to the hafnia.", "check_against_measurements": "At this dose the method failed its check. With La, Al and Y, mean shifts from the blank were 0.37 V off, where predicting no shift gives 0.29, though the three came out in the measured order. From the stack with no layer, which wasn't the check's zero, they were 0.20 V off. The measured values were interpolated or scaled from other doses, and the other elements and quantities are unchecked at this one. No measured shift was compared for Tb.", "limits": "There is no silicon channel, gate metal or fixed charge, and the layer was put at the interface by hand. The potentials have no explicit long-range electrostatics. PET-MAD's energies favour large dipoles more than r²SCAN's do, so it probably exaggerates differences between layers. The slab's free faces can set its gap. The melt's height is fixed by an assumed volume for each oxide, which the added thickness mostly repeats.", "note": "This is one small glass. Its step scatters from glass to glass by 0.6 to 1.2 V, depending on the layer, so only the mean of many is a prediction. A state's shares are as our DFT code divides it among the atoms, and another division would give other shares.", "caution": "Some of these results are doubtful; see the notes after them.", "zero_of_the_shifts": "The blank only adds HfO₂ to HfO₂, which should shift nothing, yet its vacuum step lies 0.41 ± 0.05 V from that of the stack with no layer, for an unknown cause. So the zero of these shifts is unsure by about that much, and those from the blank were mostly more negative than the measured ones.", "threshold_shift_of_all_cells_V": {"mean": -0.633, "standard_error": 0.089, "cells": 128, "mean_from_the_stack_with_no_layer": -0.223}, "r2SCAN": {"vacuum_step_hafnia_less_silica_eV": -1.397, "slab_gap_eV": 3.925, "highest_filled_state_shares": {"O": 0.94, "Si": 0.04, "Hf": 0.0, "Tb": 0.02}, "lowest_empty_state_shares": {"O": 0.44, "Si": 0.0, "Hf": 0.54, "Tb": 0.02}, "threshold_shift_V": -0.359, "largest_force_left_eV_per_angstrom": 0.086, "dopants": {"Tb": {"effective_coordination_number": 5.01, "oxygen_bond_angstrom": 2.265, "share_of_its_oxygens_on_Si": 0.6, "share_of_its_oxygens_on_Hf": 0.4}}, "Si_O_Si_bridges": 36, "oxygens_on_one_Si": 23, "O_O_bonds": 0}, "structure_from_the_learned_potentials": {"cell_angstrom": [10.5, 10.5, 31.0], "elements": "O O O O O O O O O Si O O Si Si O Si Si Si O O O O O O O Si O O O O O Si O O O O O O O O O O Si Si Si O Si O O O Si O O O Si Si O O Si Si Si O Si O Si Si O O Si O Si Si O Hf O O Hf Hf Hf O O Hf Hf O O O O Hf O O O O Hf Hf Hf Hf Hf O O O O Hf Hf O O O Hf O Hf O O O Hf Hf O O Hf O O Hf O Hf O O O Hf Hf O O O O O O Hf O O O O O O O O O O O O O O Tb O O Tb Tb Tb Tb Tb O O O O O O Tb O Tb O Tb Tb O Tb O O O Tb", "tags": "011011101101010001010010001001110010000111001101111111010001000001001111211122121221111211221111112221122222122211212222221212211111221222121111111111111111111111111111111111", "positions_angstrom": [[2.528, 2.356, 8.007], [2.457, 7.316, 11.193], [5.409, 3.557, 12.687], [9.384, 2.866, 5.734], [0.814, 7.733, 14.126], [4.99, 6.672, 12.819], [1.204, 10.39, 12.577], [5.701, 1.542, 8.392], [4.38, 1.803, 10.864], [3.134, 7.518, 9.771], [9.777, 0.232, 6.003], [9.394, 9.209, 13.142], [1.121, 2.605, 8.78], [10.133, 0.034, 12.406], [4.651, 5.591, 5.464], [5.046, 5.304, 8.618], [5.757, 1.38, 6.779], [0.03, 0.008, 9.569], [10.267, 6.33, 7.819], [0.279, 4.415, 12.398], [6.161, 8.542, 8.121], [0.676, 4.146, 8.624], [6.038, 10.356, 10.198], [8.3, 8.687, 6.452], [2.06, 7.514, 8.604], [2.782, 2.344, 6.388], [2.735, 3.474, 12.233], [6.246, 7.569, 5.678], [6.214, 5.723, 7.586], [0.916, 1.68, 10.094], [1.425, 9.782, 9.682], [9.525, 5.229, 11.733], [2.756, 3.814, 5.7], [6.211, 10.37, 6.304], [7.028, 2.155, 10.811], [10.495, 1.789, 7.939], [9.468, 9.701, 8.458], [2.093, 6.323, 6.295], [4.251, 1.66, 6.166], [4.002, 8.945, 9.676], [2.282, 5.351, 14.081], [9.576, 10.482, 10.881], [6.706, 8.83, 6.624], [8.045, 3.649, 6.32], [3.055, 8.987, 17.144], [1.219, 3.084, 14.524], [3.29, 5.213, 6.282], [6.656, 8.583, 13.512], [6.178, 7.943, 10.902], [4.424, 6.512, 9.558], [1.641, 4.106, 13.289], [5.632, 4.298, 9.688], [4.184, 9.095, 12.481], [9.823, 6.818, 11.985], [1.117, 7.121, 7.333], [4.126, 2.611, 12.362], [1.428, 1.684, 5.739], [7.371, 4.934, 5.492], [9.78, 4.975, 8.585], [4.825, 6.372, 17.566], [6.162, 5.963, 5.981], [6.855, 2.518, 6.343], [9.676, 9.382, 6.887], [8.59, 4.231, 7.76], [10.389, 1.69, 6.307], [5.666, 8.901, 9.644], [3.717, 4.89, 7.813], [0.492, 8.458, 6.642], [5.543, 8.198, 12.475], [9.337, 5.158, 10.116], [5.849, 1.47, 10.018], [9.885, 7.641, 13.36], [3.57, 9.132, 25.536], [1.55, 4.354, 20.669], [0.249, 2.739, 21.216], [2.864, 2.778, 20.948], [1.821, 2.731, 25.106], [1.822, 7.98, 25.104], [9.363, 3.921, 18.292], [7.073, 6.691, 25.472], [3.777, 0.55, 21.785], [3.57, 5.316, 24.005], [5.321, 7.979, 25.104], [9.632, 0.317, 15.58], [6.982, 2.751, 21.831], [9.848, 5.252, 16.705], [5.146, 4.082, 20.261], [0.075, 0.066, 24.005], [10.45, 0.264, 22.008], [8.263, 7.984, 20.372], [0.069, 3.882, 25.529], [5.32, 9.446, 23.716], [9.002, 6.394, 21.321], [1.67, 1.08, 21.23], [5.207, 5.982, 21.056], [9.934, 2.198, 14.995], [5.01, 2.439, 21.486], [4.234, 7.857, 21.047], [0.072, 6.692, 25.472], [3.573, 1.442, 25.478], [1.822, 4.196, 23.714], [7.131, 0.602, 18.992], [4.224, 9.699, 20.222], [8.824, 9.45, 23.712], [1.824, 1.469, 23.524], [8.825, 6.721, 23.518], [8.821, 2.729, 25.099], [0.072, 9.134, 25.53], [8.775, 2.092, 21.444], [7.068, 3.88, 25.525], [5.318, 1.467, 23.518], [7.072, 1.44, 25.469], [9.639, 9.569, 20.562], [2.085, 7.468, 21.453], [5.321, 6.718, 23.521], [8.792, 9.936, 18.637], [5.32, 2.73, 25.099], [8.821, 4.199, 23.711], [8.827, 1.47, 23.516], [0.071, 5.315, 24.004], [1.824, 6.718, 23.521], [7.072, 0.064, 24.003], [3.699, 9.597, 15.805], [3.571, 3.883, 25.532], [8.688, 8.206, 16.707], [7.07, 5.316, 24.004], [3.571, 0.065, 24.01], [0.034, 7.941, 21.418], [9.061, 5.341, 19.623], [1.872, 6.268, 19.985], [1.048, 3.978, 18.757], [3.729, 2.4, 16.781], [1.824, 9.444, 23.712], [8.823, 7.982, 25.1], [2.229, 9.409, 20.853], [3.571, 6.691, 25.476], [0.072, 1.441, 25.476], [5.319, 4.197, 23.71], [5.38, 1.356, 19.882], [7.072, 9.132, 25.529], [7.074, 5.727, 21.835], [0.166, 5.324, 21.919], [3.419, 5.439, 21.902], [6.057, 9.379, 19.172], [6.734, 0.849, 14.403], [0.546, 0.404, 19.628], [1.396, 8.879, 17.048], [8.084, 4.741, 12.308], [7.842, 5.32, 15.671], [5.514, 6.504, 19.076], [3.39, 9.896, 18.445], [0.023, 7.277, 16.213], [7.405, 2.347, 12.926], [7.374, 7.81, 18.416], [2.835, 10.462, 11.212], [4.763, 0.934, 15.435], [6.346, 1.267, 17.321], [3.92, 1.459, 13.439], [3.63, 7.457, 17.334], [8.472, 2.301, 19.367], [6.166, 6.644, 16.659], [9.48, 1.362, 13.097], [6.091, 5.29, 11.498], [8.944, 6.95, 14.478], [0.078, 0.18, 17.538], [0.047, 2.411, 16.946], [2.116, 3.733, 16.775], [2.844, 7.345, 13.255], [7.466, 4.117, 17.47], [7.904, 9.558, 14.903], [4.136, 4.919, 17.371], [8.394, 3.37, 14.747], [8.005, 0.25, 21.078], [5.454, 3.221, 18.127]]}, "structure_after_r2SCAN": {"cell_angstrom": [10.5, 10.5, 31.0], "elements": "O O O O O O O O O Si O O Si Si O Si Si Si O O O O O O O Si O O O O O Si O O O O O O O O O O Si Si Si O Si O O O Si O O O Si Si O O Si Si Si O Si O Si Si O O Si O Si Si O Hf O O Hf Hf Hf O O Hf Hf O O O O Hf O O O O Hf Hf Hf Hf Hf O O O O Hf Hf O O O Hf O Hf O O O Hf Hf O O Hf O O Hf O Hf O O O Hf Hf O O O O O O Hf O O O O O O O O O O O O O O Tb O O Tb Tb Tb Tb Tb O O O O O O Tb O Tb O Tb Tb O Tb O O O Tb", "tags": "011011101101010001010010001001110010000111001101111111010001000001001111211122121221111211221111112221122222122211212222221212211111221222121111111111111111111111111111111111", "positions_angstrom": [[2.528, 2.356, 8.007], [2.529, 7.553, 11.247], [5.44, 3.65, 12.611], [9.384, 2.866, 5.734], [0.86, 7.913, 13.911], [5.032, 6.8, 12.79], [1.247, 10.488, 12.48], [5.701, 1.542, 8.392], [4.405, 1.939, 10.775], [3.14, 7.566, 9.781], [9.777, 0.232, 6.003], [9.411, 9.406, 13.048], [1.121, 2.605, 8.78], [10.183, 0.184, 12.291], [4.651, 5.591, 5.464], [5.046, 5.304, 8.618], [5.757, 1.38, 6.779], [0.046, 0.033, 9.481], [10.267, 6.33, 7.819], [0.326, 4.723, 12.347], [6.161, 8.542, 8.121], [0.676, 4.146, 8.624], [6.011, 10.409, 10.212], [8.3, 8.687, 6.452], [2.06, 7.514, 8.604], [2.782, 2.344, 6.388], [2.817, 3.791, 12.093], [6.246, 7.569, 5.678], [6.214, 5.723, 7.586], [0.988, 1.743, 10.119], [1.471, 9.87, 9.523], [9.532, 5.466, 11.677], [2.756, 3.814, 5.7], [6.211, 10.37, 6.304], [7.102, 2.209, 10.686], [10.495, 1.789, 7.939], [9.468, 9.701, 8.458], [2.093, 6.323, 6.295], [4.251, 1.66, 6.166], [4.023, 8.974, 9.597], [2.321, 5.519, 14.128], [9.605, 10.551, 10.782], [6.706, 8.83, 6.624], [8.045, 3.649, 6.32], [3.089, 8.906, 16.707], [1.301, 3.21, 14.275], [3.29, 5.213, 6.282], [6.828, 8.575, 13.405], [6.227, 7.98, 10.832], [4.403, 6.5, 9.587], [1.708, 4.361, 13.172], [5.64, 4.306, 9.68], [4.37, 9.284, 12.419], [9.84, 7.074, 11.733], [1.117, 7.121, 7.333], [4.113, 2.788, 12.227], [1.428, 1.684, 5.739], [7.371, 4.934, 5.492], [9.78, 4.975, 8.585], [4.881, 6.386, 17.146], [6.162, 5.963, 5.981], [6.855, 2.518, 6.343], [9.676, 9.382, 6.887], [8.59, 4.231, 7.76], [10.389, 1.69, 6.307], [5.675, 8.96, 9.619], [3.717, 4.89, 7.813], [0.492, 8.458, 6.642], [5.654, 8.292, 12.41], [9.286, 5.175, 10.097], [5.87, 1.53, 9.989], [9.942, 7.85, 13.139], [3.737, 9.272, 25.088], [1.719, 4.508, 20.262], [0.423, 2.904, 20.834], [3.042, 2.916, 20.487], [1.988, 2.872, 24.657], [1.988, 8.121, 24.655], [9.416, 4.107, 17.885], [7.24, 6.831, 25.024], [3.931, 0.646, 21.347], [3.737, 5.457, 23.557], [5.488, 8.12, 24.656], [9.636, 0.522, 15.337], [7.148, 2.869, 21.416], [9.881, 5.234, 16.224], [5.322, 4.17, 19.86], [0.241, 0.207, 23.557], [10.636, 0.399, 21.575], [8.397, 8.223, 20.082], [0.236, 4.022, 25.081], [5.487, 9.587, 23.268], [9.155, 6.595, 20.898], [1.855, 1.247, 20.812], [5.339, 6.08, 20.643], [9.984, 2.39, 14.751], [5.192, 2.522, 21.049], [4.418, 8.01, 20.638], [0.239, 6.833, 25.024], [3.739, 1.582, 25.03], [1.988, 4.336, 23.266], [7.328, 0.613, 18.576], [4.402, 9.809, 19.721], [8.99, 9.591, 23.264], [1.99, 1.609, 23.076], [8.991, 6.862, 23.07], [8.988, 2.87, 24.65], [0.239, 9.274, 25.082], [8.943, 2.232, 21.0], [7.235, 4.02, 25.077], [5.485, 1.608, 23.07], [7.239, 1.581, 25.021], [9.84, 9.718, 20.133], [2.274, 7.641, 20.999], [5.488, 6.859, 23.072], [9.057, 10.081, 18.22], [5.486, 2.87, 24.651], [8.987, 4.339, 23.262], [8.994, 1.611, 23.068], [0.237, 5.456, 23.555], [1.99, 6.858, 23.072], [7.238, 0.204, 23.555], [3.551, 9.356, 15.214], [3.738, 4.023, 25.083], [8.733, 8.169, 16.471], [7.237, 5.456, 23.555], [3.738, 0.205, 23.561], [0.23, 8.087, 20.972], [9.052, 5.746, 19.05], [2.074, 6.433, 19.556], [1.102, 4.228, 18.391], [3.763, 2.374, 16.461], [1.991, 9.585, 23.264], [8.989, 8.123, 24.652], [2.409, 9.543, 20.261], [3.738, 6.831, 25.027], [0.238, 1.581, 25.027], [5.486, 4.337, 23.261], [5.563, 1.398, 19.466], [7.238, 9.272, 25.081], [7.233, 5.869, 21.381], [0.293, 5.471, 21.448], [3.562, 5.559, 21.464], [6.266, 9.405, 18.783], [6.613, 0.826, 14.117], [0.736, 0.651, 19.234], [1.454, 8.907, 16.79], [8.112, 5.052, 12.366], [7.841, 5.453, 15.194], [5.521, 6.573, 18.663], [3.693, 9.907, 17.823], [0.091, 7.272, 15.947], [7.372, 2.35, 12.813], [7.521, 7.632, 18.155], [2.877, 10.552, 11.098], [4.657, 0.836, 15.121], [6.5, 1.227, 16.907], [3.782, 1.608, 13.246], [3.598, 7.364, 16.885], [8.579, 2.466, 18.953], [6.182, 6.723, 16.238], [9.549, 1.558, 12.883], [6.115, 5.434, 11.432], [9.058, 7.065, 14.226], [0.339, 0.358, 17.164], [0.163, 2.582, 16.665], [2.241, 3.878, 16.385], [2.989, 7.67, 13.388], [7.51, 4.283, 17.111], [7.921, 9.68, 14.852], [4.27, 4.903, 16.972], [8.344, 3.391, 14.547], [8.195, 0.39, 20.644], [5.597, 3.218, 17.72]]}, "notes_on_the_results": {"known_limit": "Where our DFT code holds a lanthanide's 4f shell in the core, it uses pslibrary's PAW files with an added f projector. That projector was set by agreement with VASP, so a repeat in VASP isn't wholly independent. "}, "run_times": ["melt and quench of 2 cells with the learned potential PET-MAD, 64 runs (174 atoms): 2,714 to 5,619 s each on 4 vCPUs (AMD EPYC, Intel Xeon).", "r²SCAN relaxation in our DFT code, 128 runs (174 atoms): 144 to 793 s each on 16 vCPUs (AMD EPYC, Intel Xeon).", "HSE06 single point in our DFT code, 4 runs (174 atoms): 538 to 1,112 s each on 16 vCPUs (AMD EPYC, Intel Xeon)."]}